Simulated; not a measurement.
{"formula": "SrZnSnSe4", "space_group": "Ama2", "property": "second-order optical susceptibility", "method": {"name": "r²SCAN perturbation theory to third order, for the electrons at low frequency with the ions held, on the structure from r²SCAN+rVV10", "program": "The DFT code, with our own scripts for the figures over directions", "known_error": "In our tests on 17 crystals with gaps over 1.5 eV in r²SCAN, a main entry was typically 15% from the one measured with infrared light and at worst 3 times it, in NaNO₂, and small entries were far rougher."}, "notes": ["The response has local fields but no excitons, and keeps r²SCAN's own gap, which is about 2.2 eV on its k-mesh, though a mesh can miss the band edges.", "d is half of χ⁽²⁾, in Voigt's notation with x, y and z along a, b and c. Symmetry, and Kleinman's at low frequency, gives the entries that aren't listed, and all change sign in the inverted crystal.", "A powder's d is Kurtz and Perry's root mean square over orientations, which ignores phase matching. The largest d is a size, without its sign.", "Where a cation has a lone pair, as Pb, Bi and Sn can, r²SCAN can greatly overstate the polar distortion, as it did in PbTiO₃ and Sn₂P₂S₆.", "The values leave out spin–orbit coupling.", "The remaining notes are on the crystal's structure and ground state.", "The gap in r²SCAN+rVV10 is typically 20 to 30% too narrow, by our tests."], "values": {"powder_d_pm_per_V": 23.7, "largest_d_with_pump_and_harmonic_polarised_alike_pm_per_V": 34.5, "light_polarised_for_that_d": "at θ = 54° from z and φ = 90° from x", "d_pm_per_V": {"d32": -29.2, "d31": 26.6, "d33": -4.01}, "refractive_indices_for_light_polarised": {"along a": 2.329, "along b": 2.44, "along c": 2.646}, "miller_ratio_pm_per_V": 0.176}, "structure": {"cell": {"a": 10.876, "b": 10.957, "c": 6.569}, "sites": [["Sr", "4a", 0, 0, 0], ["Zn", "4b", 0.25, 0.1503, 0.4306], ["Sn", "4b", 0.25, 0.2791, 0.9977], ["Se", "4b", 0.25, 0.0852, 0.7785], ["Se", "4b", 0.25, 0.4486, 0.7447], ["Se", "8c", 0.075, 0.2516, 0.2522]], "relaxed_in": "r²SCAN+rVV10", "starting_structure": "a calculated one, made by putting other elements into a structure from the Materials Project or the Crystallography Open Database and relaxing it with the learned potential PET-OMat"}, "ground_state": {"method": "r²SCAN+rVV10", "program": "dft", "energy_above_hull_meV_per_atom": 12, "magnetic_order": "none"}, "notes_on_the_results": {"notes": ["Miller's ratio is the powder's d over the cube of the mean linear susceptibility. The run bounds its own numerical error at 0.06 pm/V in an entry of d."]}, "run_times": {"this_property": ["r²SCAN DFPT Raman tensors and χ⁽²⁾ with their ground state (14 atoms, 48 k-points, further k-points of its own for the field's response): 10 min on 16 vCPUs (Intel Xeon)."]}}